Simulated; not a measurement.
{"material": "RhSi on N-terminated diamond(111)", "family": "contacts to diamond", "design": {"semiconductor": "diamond", "face": "(111)", "contact": "RhSi", "termination": "N"}, "name": "RhSi on N-terminated diamond(111)", "semiconductor": "diamond", "semiconductor_face": "(111)", "contact": "RhSi", "contact_structure": "FeSi type", "contact_space_group": "P2_13", "spin": "none, so any magnetic order is left out", "terminating_element": "N", "segregated_element": null, "method": "Periodic cells of alternating semiconductor and contact, each with two interfaces and its own orientation of the contact, which takes the strain. The learned potential PET-MAD chose each cell's endings and arrangement. Our DFT code then relaxed all but the semiconductor's middle in r²SCAN (PAW, 480 eV). A barrier joins r²SCAN's Fermi level to the bulk's HSE06 band edges through the electrostatic potential in that middle, with spin–orbit coupling in the valence edge. It and the interface energy are means of the cell's two interfaces. The interface energy is against the bulk semiconductor and the strained contact, whose strain energy is the learned potential's, at the chemical potentials given, which are in the middle of any range that is left free, and against the pure element for any added atoms. That with no reservoir has each cell at the potentials that favour it least, of those that the two crystals allow. A relaxation has settled once its forces are under 0.12 eV/Å and the next step promises under 0.03 eV, or once they are under 0.35 eV/Å and two steps have gained under 0.03 eV.", "check_against_measurements": {"summary": "This method failed its comparison with measurements on such contacts. Against published hole barriers of 38 contacts on bare or terminated diamond, it was 0.62 eV off (root mean square), and 0.31 eV too high on average. The difference between two contacts or terminations was 0.66 eV off, which ties with the 0.67 eV of predicting none. Compounds and interface energies are unchecked. That comparison came before terminated faces were made to keep their order, and a rerun of most of those cases was no better. The calculated gap is 5.30 eV, against a measured 5.47 (as quoted by Baumann and Nemanich, Journal of Applied Physics 83, 2072, 1998). So these values are this method's, and aren't known to be a real contact's.", "properties": {}}, "notes": ["every interface is clean and at 0 K; the search lets the outer 3 to 4 Å of each crystal mix, which for a reactive metal can take up most or all of the contact, as that may be only 11 Å thick", "the search is short and can miss the lowest arrangement, and the barriers have no image lowering or band bending", "the k-mesh is shifted to leave out the zone's centre, so states at a band's very edge aren't sampled; a negative barrier means that the Fermi level lies in the band, and its size is rough", "VASP supplied the band edges' small steps from the k-mesh to the true extrema, and the spin–orbit shift", "each face has one terminating atom for each of its outer atoms, and the search favoured arrangements that keep that layer on it under the contact"], "electron_barrier_eV": 0.72, "hole_barrier_eV": 4.58, "hse06_band_gap_eV": 5.3, "interface_energy_J_per_m2": 4.66, "interface_energy_with_no_reservoir_J_per_m2": 4.82, "values_are": "means over the cells", "cells_without_a_result": 0, "barrier_standard_error_eV": 0.14, "barrier_standard_error_is": "from the difference between a cell's two interfaces", "chemical_potentials_against_the_elements_eV": {"C": 0.0, "Rh": -0.81, "Si": -0.81}, "cells": [{"contact_face": "(111)", "contact_strains_percent": [0.6, 0.6], "area_angstrom2": 38.4, "formula": "C112N14Rh20Si19", "electron_barrier_eV": 0.74, "hole_barrier_eV": 4.56, "interface_energy_J_per_m2": 4.64, "rough_electron_barriers_at_the_semiconductors_upper_and_lower_faces_from_the_field_in_its_middle_eV": [1.0, 0.48], "k_mesh": [6, 6, 1], "largest_force_eV_per_angstrom": 0.32, "relaxation_settled": true, "thickest_mixed_layer_angstrom": 0.0, "contact_atoms": 39, "contact_atoms_over_3.6_angstrom_from_the_semiconductors": 35, "structure_from_the_learned_potential": {"lattice_angstrom": [[-1.259, -6.541, 0.0], [5.035, -4.361, 0.0], [2.511, 1.418, 34.103]], "species": ["Rh", "Rh", "Rh", "Si", "Rh", "Si", "Si", "Si", "Rh", "Rh", "Rh", "N", "N", "N", "N", "N", "N", "N", "C", "C", "C", "C", "C", "C", "C", "C", "C", "C", "C", "C", "C", "C", "C", "C", "C", "C", "C", "C", "C", "C", "C", "C", "C", "C", "C", "C", "C", "C", "C", "C", "C", "C", "C", "C", "C", "C", "C", "C", "C", "C", "C", "C", "C", "C", "C", "C", "C", "C", "C", "C", "C", "C", "C", "C", "C", "C", "C", "C", "C", "C", "C", "C", "C", "C", "C", "C", "C", "C", "C", "C", "C", "C", "C", "C", "C", "C", "C", "C", "C", "C", "C", "C", "C", "C", "C", "C", "C", "C", "C", "C", "C", "C", "C", "C", "C", "C", "C", "C", "C", "C", "C", "C", "C", "C", "C", "C", "C", "C", "C", "C", "N", "N", "N", "N", "N", "N", "N", "Rh", "Si", "Si", "Si", "Rh", "Rh", "Rh", "Si", "Rh", "Si", "Si", "Si", "Rh", "Rh", "Rh", "Si", "Rh", "Si", "Si", "Si", "Rh", "Rh", "Rh", "Si", "Rh", "Si", "Si", "Si"], "cartesian_positions_angstrom": [[1.701, -6.353, -13.53], [0.872, -1.885, -13.527], [2.451, -9.2, -13.527], [3.774, -5.087, -12.625], [-0.003, -4.358, -12.329], [0.22, -6.61, -11.563], [1.832, -3.043, -11.563], [2.968, -7.795, -11.564], [2.276, -5.724, -10.896], [0.037, -1.708, -10.894], [3.971, -3.475, -10.892], [3.784, -3.634, -8.493], [2.498, -5.815, -8.498], [0.005, -1.465, -8.505], [1.262, -7.994, -8.446], [1.25, -3.63, -8.436], [0.003, -5.812, -8.442], [3.782, -8.003, -8.437], [3.774, -5.099, -7.984], [2.52, -7.284, -7.946], [2.507, -2.897, -7.948], [0.013, -7.264, -7.952], [-0.003, -2.915, -7.939], [3.789, -9.446, -7.939], [1.244, -5.077, -7.94], [3.776, -5.092, -6.43], [2.52, -2.914, -6.418], [1.26, -5.092, -6.413], [2.513, -7.27, -6.416], [-0.008, -7.275, -6.42], [3.774, -9.452, -6.412], [-0.002, -2.901, -6.414], [2.519, -4.365, -5.907], [1.26, -2.184, -5.901], [3.77, -6.544, -5.907], [1.254, -6.545, -5.905], [-0.0, -4.358, -5.902], [5.032, -4.365, -5.906], [2.514, -8.728, -5.901], [2.522, -4.36, -4.362], [1.259, -2.177, -4.359], [0.002, -4.357, -4.36], [2.519, -8.714, -4.358], [1.26, -6.539, -4.362], [3.781, -6.536, -4.361], [3.776, -10.902, -4.362], [3.779, -3.63, -3.851], [1.258, -7.991, -3.849], [0.0, -5.812, -3.852], [3.779, -7.99, -3.851], [2.521, -5.813, -3.851], [1.261, -3.63, -3.85], [0.001, -1.45, -3.849], [3.777, -3.634, -2.313], [1.259, -7.995, -2.313], [0.0, -5.814, -2.313], [3.777, -7.995, -2.313], [2.518, -5.814, -2.313], [1.259, -3.634, -2.313], [0.0, -1.454, -2.313], [3.777, -9.448, -1.799], [2.518, -7.268, -1.799], [1.259, -5.088, -1.799], [0.0, -2.907, -1.799], [3.777, -5.088, -1.799], [2.518, -2.907, -1.799], [0.0, -7.268, -1.799], [3.777, -9.448, -0.257], [2.518, -7.268, -0.257], [1.259, -5.088, -0.257], [0.0, -2.907, -0.257], [3.777, -5.088, -0.257], [2.518, -2.907, -0.257], [0.0, -7.268, -0.257], [0.0, -4.361, 0.257], [3.777, -6.541, 0.257], [2.518, -4.361, 0.257], [1.259, -2.18, 0.257], [0.0, 0.0, 0.257], [2.518, -8.722, 0.257], [1.259, -6.541, 0.257], [0.0, -4.361, 1.799], [3.777, -6.541, 1.799], [2.518, -4.361, 1.799], [1.259, -2.18, 1.799], [0.0, 0.0, 1.799], [2.518, -8.722, 1.799], [1.259, -6.541, 1.799], [1.259, -3.634, 2.313], [0.0, -1.454, 2.313], [3.777, -3.634, 2.313], [1.259, -7.995, 2.313], [0.0, -5.814, 2.313], [3.777, -7.995, 2.313], [2.518, -5.814, 2.313], [1.257, -3.636, 3.851], [-0.0, -1.454, 3.852], [3.777, -3.633, 3.853], [1.258, -7.993, 3.851], [-0.002, -5.814, 3.851], [3.776, -7.994, 3.851], [2.518, -5.812, 3.851], [-0.001, -2.908, 4.361], [2.515, -2.907, 4.36], [3.779, -5.088, 4.366], [-0.002, -7.267, 4.362], [1.258, -5.089, 4.364], [2.518, -7.265, 4.363], [3.778, -9.446, 4.366], [2.512, -2.909, 5.902], [3.775, -9.444, 5.909], [-0.004, -2.907, 5.905], [-0.005, -7.268, 5.903], [2.511, -7.269, 5.908], [1.257, -5.092, 5.908], [3.774, -5.089, 5.909], [2.511, -8.723, 6.418], [3.772, -6.543, 6.422], [1.255, -2.179, 6.416], [2.515, -4.362, 6.418], [0.001, -4.364, 6.422], [-1.259, -6.536, 6.42], [1.248, -6.542, 6.426], [2.512, -8.725, 7.95], [1.256, -2.188, 7.95], [2.517, -4.37, 7.951], [3.779, -6.543, 7.956], [5.016, -4.366, 7.962], [-0.007, -4.346, 7.963], [1.272, -6.548, 7.965], [3.765, -3.635, 8.459], [-0.002, -1.453, 8.452], [1.258, -3.639, 8.458], [2.522, -5.822, 8.463], [3.767, -7.994, 8.453], [1.256, -7.999, 8.456], [-0.003, -5.816, 8.515], [0.002, -5.84, 10.956], [1.9, -4.735, 11.758], [3.134, -9.105, 11.759], [1.268, -1.492, 11.766], [4.155, -4.868, 12.516], [2.124, -7.083, 12.519], [0.023, -3.378, 12.519], [0.0, -5.836, 13.365], [2.519, -2.932, 13.771], [3.203, -8.15, 14.383], [2.695, -5.277, 14.38], [0.398, -1.91, 14.383], [1.168, -7.004, 15.214], [3.44, -10.628, 15.216], [0.425, -4.244, 15.216], [2.512, -2.935, 16.133], [3.775, -6.569, 16.34], [0.69, -0.897, 17.094], [3.933, -8.915, 17.096], [1.663, -5.535, 17.098], [3.66, -4.148, 17.909], [0.887, -3.323, 17.913], [1.729, -7.876, 17.91], [3.768, -6.574, 18.81], [-0.005, -5.846, 18.979], [1.937, -4.534, 19.817], [1.414, -1.644, 19.819], [2.922, -9.18, 19.819]]}, "structure_relaxed_in_r2scan": {"lattice_angstrom": [[-1.259, -6.541, 0.0], [5.035, -4.361, 0.0], [2.512, 1.418, 34.414]], "species": ["Rh", "Rh", "Rh", "Si", "Rh", "Si", "Si", "Si", "Rh", "Rh", "Rh", "N", "N", "N", "N", "N", "N", "N", "C", "C", "C", "C", "C", "C", "C", "C", "C", "C", "C", "C", "C", "C", "C", "C", "C", "C", "C", "C", "C", "C", "C", "C", "C", "C", "C", "C", "C", "C", "C", "C", "C", "C", "C", "C", "C", "C", "C", "C", "C", "C", "C", "C", "C", "C", "C", "C", "C", "C", "C", "C", "C", "C", "C", "C", "C", "C", "C", "C", "C", "C", "C", "C", "C", "C", "C", "C", "C", "C", "C", "C", "C", "C", "C", "C", "C", "C", "C", "C", "C", "C", "C", "C", "C", "C", "C", "C", "C", "C", "C", "C", "C", "C", "C", "C", "C", "C", "C", "C", "C", "C", "C", "C", "C", "C", "C", "C", "C", "C", "C", "C", "N", "N", "N", "N", "N", "N", "N", "Rh", "Si", "Si", "Si", "Rh", "Rh", "Rh", "Si", "Rh", "Si", "Si", "Si", "Rh", "Rh", "Rh", "Si", "Rh", "Si", "Si", "Si", "Rh", "Rh", "Rh", "Si", "Rh", "Si", "Si", "Si"], "cartesian_positions_angstrom": [[1.719, -6.355, -13.648], [0.912, -1.861, -13.656], [2.448, -9.176, -13.644], [3.771, -5.08, -12.781], [0.001, -4.352, -12.503], [0.189, -6.62, -11.7], [1.855, -3.058, -11.703], [2.989, -7.759, -11.681], [2.242, -5.675, -11.04], [-0.005, -1.757, -11.056], [4.035, -3.47, -11.05], [3.784, -3.622, -8.51], [2.513, -5.814, -8.508], [0.003, -1.47, -8.504], [1.257, -7.996, -8.447], [1.252, -3.638, -8.443], [0.01, -5.81, -8.444], [3.78, -8.005, -8.442], [3.781, -5.084, -7.99], [2.518, -7.284, -7.962], [2.503, -2.903, -7.962], [0.008, -7.265, -7.961], [-0.002, -2.919, -7.958], [3.79, -9.451, -7.962], [1.259, -5.084, -7.958], [3.774, -5.089, -6.435], [2.524, -2.913, -6.422], [1.264, -5.092, -6.422], [2.517, -7.266, -6.422], [-0.005, -7.274, -6.421], [3.774, -9.454, -6.424], [-0.003, -2.906, -6.42], [2.519, -4.364, -5.912], [1.26, -2.186, -5.91], [3.774, -6.541, -5.912], [1.256, -6.544, -5.91], [0.0, -4.365, -5.913], [5.032, -4.365, -5.914], [2.519, -8.724, -5.911], [2.522, -4.359, -4.37], [1.264, -2.18, -4.368], [0.002, -4.359, -4.372], [2.521, -8.716, -4.368], [1.258, -6.539, -4.368], [3.778, -6.536, -4.368], [3.776, -10.898, -4.37], [3.777, -3.63, -3.855], [1.261, -7.992, -3.853], [0.0, -5.812, -3.854], [3.78, -7.992, -3.854], [2.517, -5.812, -3.855], [1.26, -3.634, -3.854], [0.003, -1.451, -3.856], [3.777, -3.634, -2.313], [1.259, -7.995, -2.313], [0.0, -5.814, -2.313], [3.777, -7.995, -2.313], [2.518, -5.814, -2.313], [1.259, -3.634, -2.313], [0.0, -1.454, -2.313], [3.777, -9.448, -1.799], [2.518, -7.268, -1.799], [1.259, -5.088, -1.799], [0.0, -2.907, -1.799], [3.777, -5.088, -1.799], [2.518, -2.907, -1.799], [0.0, -7.268, -1.799], [3.777, -9.448, -0.257], [2.518, -7.268, -0.257], [1.259, -5.088, -0.257], [0.0, -2.907, -0.257], [3.777, -5.088, -0.257], [2.518, -2.907, -0.257], [0.0, -7.268, -0.257], [0.0, -4.361, 0.257], [3.777, -6.541, 0.257], [2.518, -4.361, 0.257], [1.259, -2.18, 0.257], [0.0, 0.0, 0.257], [2.518, -8.722, 0.257], [1.259, -6.541, 0.257], [0.0, -4.361, 1.799], [3.777, -6.541, 1.799], [2.518, -4.361, 1.799], [1.259, -2.18, 1.799], [0.0, 0.0, 1.799], [2.518, -8.722, 1.799], [1.259, -6.541, 1.799], [1.259, -3.634, 2.313], [0.0, -1.454, 2.313], [3.777, -3.634, 2.313], [1.259, -7.995, 2.313], [0.0, -5.814, 2.313], [3.777, -7.995, 2.313], [2.518, -5.814, 2.313], [1.26, -3.637, 3.854], [0.002, -1.454, 3.856], [3.777, -3.635, 3.854], [1.262, -7.997, 3.854], [0.001, -5.815, 3.854], [3.775, -7.996, 3.855], [2.52, -5.814, 3.855], [0.0, -2.91, 4.367], [2.518, -2.909, 4.368], [3.779, -5.088, 4.371], [0.003, -7.268, 4.37], [1.258, -5.09, 4.37], [2.518, -7.267, 4.372], [3.776, -9.451, 4.368], [2.517, -2.911, 5.909], [3.777, -9.449, 5.911], [-0.003, -2.908, 5.91], [0.0, -7.269, 5.914], [2.514, -7.27, 5.914], [1.259, -5.092, 5.913], [3.777, -5.09, 5.913], [2.516, -8.726, 6.419], [3.773, -6.543, 6.422], [1.258, -2.183, 6.418], [2.517, -4.364, 6.422], [0.0, -4.365, 6.423], [-1.257, -6.54, 6.424], [1.255, -6.543, 6.43], [2.526, -8.724, 7.962], [1.262, -2.172, 7.96], [2.52, -4.362, 7.964], [3.776, -6.539, 7.968], [5.036, -4.367, 7.97], [0.002, -4.344, 7.97], [1.262, -6.547, 7.977], [3.781, -3.641, 8.458], [-0.002, -1.453, 8.463], [1.262, -3.624, 8.458], [2.514, -5.818, 8.463], [3.781, -7.99, 8.467], [1.27, -7.999, 8.462], [-0.0, -5.804, 8.503], [0.009, -5.83, 11.191], [1.93, -4.722, 11.947], [3.116, -9.101, 11.957], [1.257, -1.513, 11.944], [4.205, -4.845, 12.702], [2.09, -7.059, 12.718], [0.027, -3.432, 12.741], [0.018, -5.838, 13.56], [2.513, -2.94, 13.929], [3.223, -8.138, 14.532], [2.699, -5.312, 14.524], [0.379, -1.893, 14.548], [1.136, -7.056, 15.413], [3.427, -10.572, 15.394], [0.487, -4.256, 15.395], [2.518, -2.94, 16.293], [3.778, -6.573, 16.463], [0.698, -0.898, 17.252], [3.949, -8.916, 17.258], [1.673, -5.539, 17.249], [3.66, -4.184, 18.089], [0.883, -3.3, 18.094], [1.775, -7.895, 18.091], [3.778, -6.562, 18.968], [0.014, -5.842, 19.164], [1.949, -4.527, 19.962], [1.435, -1.64, 19.963], [2.932, -9.176, 19.955]]}}, {"contact_face": "(111)", "contact_strains_percent": [0.6, 0.6], "area_angstrom2": 38.4, "formula": "C112N14Rh20Si19", "electron_barrier_eV": 0.71, "hole_barrier_eV": 4.58, "interface_energy_J_per_m2": 4.67, "rough_electron_barriers_at_the_semiconductors_upper_and_lower_faces_from_the_field_in_its_middle_eV": [0.96, 0.47], "k_mesh": [6, 6, 1], "largest_force_eV_per_angstrom": 0.348, "relaxation_settled": true, "thickest_mixed_layer_angstrom": 0.0, "contact_atoms": 39, "contact_atoms_over_3.6_angstrom_from_the_semiconductors": 35, "structure_from_the_learned_potential": {"lattice_angstrom": [[-1.259, 6.541, 0.0], [-5.035, -4.361, 0.0], [-1.265, -3.667, 34.027]], "species": ["Rh", "Rh", "Rh", "Si", "Rh", "Si", "Si", "Si", "Rh", "Rh", "Rh", "N", "N", "N", "N", "N", "N", "N", "C", "C", "C", "C", "C", "C", "C", "C", "C", "C", "C", "C", "C", "C", "C", "C", "C", "C", "C", "C", "C", "C", "C", "C", "C", "C", "C", "C", "C", "C", "C", "C", "C", "C", "C", "C", "C", "C", "C", "C", "C", "C", "C", "C", "C", "C", "C", "C", "C", "C", "C", "C", "C", "C", "C", "C", "C", "C", "C", "C", "C", "C", "C", "C", "C", "C", "C", "C", "C", "C", "C", "C", "C", "C", "C", "C", "C", "C", "C", "C", "C", "C", "C", "C", "C", "C", "C", "C", "C", "C", "C", "C", "C", "C", "C", "C", "C", "C", "C", "C", "C", "C", "C", "C", "C", "C", "C", "C", "C", "C", "C", "C", "N", "N", "N", "N", "N", "N", "N", "Rh", "Si", "Si", "Si", "Rh", "Rh", "Rh", "Si", "Rh", "Si", "Si", "Si", "Rh", "Rh", "Rh", "Si", "Rh", "Si", "Si", "Si", "Rh", "Rh", "Rh", "Si", "Rh", "Si", "Si", "Si"], "cartesian_positions_angstrom": [[-4.074, -2.224, -13.526], [-3.596, 1.962, -13.523], [-2.422, 4.643, -13.525], [-5.037, 0.002, -12.632], [-1.263, 0.73, -12.372], [-2.268, 2.761, -11.572], [-5.293, 2.757, -11.581], [-2.522, -1.156, -11.57], [-4.743, -1.613, -10.921], [-1.547, 4.909, -10.92], [-3.792, 1.064, -10.916], [-1.272, 5.083, -8.494], [-5.024, -1.468, -8.5], [-3.768, 0.742, -8.492], [-2.518, 2.908, -8.43], [-1.257, 0.73, -8.446], [-5.036, 2.909, -8.427], [-2.518, -1.454, -8.439], [-1.266, 3.627, -7.967], [-3.767, -0.732, -7.96], [-5.034, 1.466, -7.957], [-2.501, 1.461, -7.947], [-1.27, -0.717, -7.94], [-5.036, -2.919, -7.941], [-3.776, 3.637, -7.932], [-1.254, 3.635, -6.426], [-2.524, 1.45, -6.42], [-3.781, -0.722, -6.42], [-5.039, 1.451, -6.417], [-3.779, 3.641, -6.41], [-1.257, -0.729, -6.409], [-5.036, -2.9, -6.416], [-3.778, 2.184, -5.904], [-2.521, -0.001, -5.905], [-5.036, 0.002, -5.906], [-3.783, -2.176, -5.902], [-1.259, 2.18, -5.909], [-2.516, 4.36, -5.905], [-1.261, 6.547, -5.911], [-3.776, 2.183, -4.359], [-3.772, -2.176, -4.359], [-5.034, -0.001, -4.362], [-2.518, 0.002, -4.366], [-2.508, 4.361, -4.363], [-1.257, 2.181, -4.363], [-6.293, 2.183, -4.363], [-5.033, -1.452, -3.853], [-1.253, 5.088, -3.848], [-3.775, 0.727, -3.855], [-5.033, 2.912, -3.849], [-1.263, 0.726, -3.851], [-2.514, 2.908, -3.849], [-2.51, -1.45, -3.854], [-5.036, -1.454, -2.313], [-1.259, 5.088, -2.313], [-3.777, 0.727, -2.313], [-5.036, 2.907, -2.313], [-1.259, 0.727, -2.313], [-2.518, 2.907, -2.313], [-2.518, -1.454, -2.313], [-3.777, -0.727, -1.799], [-5.036, 1.454, -1.799], [-2.518, 1.454, -1.799], [-3.777, 3.634, -1.799], [-5.036, -2.907, -1.799], [-1.259, 3.634, -1.799], [-1.259, -0.727, -1.799], [-3.777, -0.727, -0.257], [-5.036, 1.454, -0.257], [-2.518, 1.454, -0.257], [-3.777, 3.634, -0.257], [-5.036, -2.907, -0.257], [-1.259, 3.634, -0.257], [-1.259, -0.727, -0.257], [-2.518, 0.0, 0.257], [-3.777, 2.18, 0.257], [-1.259, 2.18, 0.257], [-2.518, 4.361, 0.257], [-3.777, -2.18, 0.257], [-5.036, 0.0, 0.257], [-1.259, 6.541, 0.257], [-2.518, 0.0, 1.799], [-3.777, 2.18, 1.799], [-1.259, 2.18, 1.799], [-2.518, 4.361, 1.799], [-3.777, -2.18, 1.799], [-5.036, 0.0, 1.799], [-1.259, 6.541, 1.799], [-1.259, 0.727, 2.313], [-2.518, 2.907, 2.313], [-5.036, -1.454, 2.313], [-1.259, 5.088, 2.313], [-2.518, -1.454, 2.313], [-3.777, 0.727, 2.313], [-5.036, 2.907, 2.313], [-1.261, 0.724, 3.854], [-2.519, 2.907, 3.852], [-5.036, -1.454, 3.85], [-1.262, 5.089, 3.852], [-2.516, -1.451, 3.851], [-3.777, 0.728, 3.851], [-5.036, 2.908, 3.847], [-5.036, -2.907, 4.361], [-3.777, -0.727, 4.363], [-1.257, 3.634, 4.364], [-2.518, 1.453, 4.365], [-5.038, 1.456, 4.364], [-3.779, 3.636, 4.36], [-1.259, -0.727, 4.361], [-3.782, -0.728, 5.909], [-5.043, -2.903, 5.907], [-5.042, 1.454, 5.91], [-2.524, 1.452, 5.908], [-3.782, 3.632, 5.903], [-1.261, 3.632, 5.908], [-1.26, -0.727, 5.902], [-5.04, 0.001, 6.416], [-3.78, -2.182, 6.418], [-2.523, 4.36, 6.416], [-5.043, -4.355, 6.422], [-3.782, 2.18, 6.417], [-1.27, 2.178, 6.422], [-2.516, -0.002, 6.42], [-5.038, -0.004, 7.949], [-3.781, -2.183, 7.948], [-2.521, 4.366, 7.949], [-3.777, 2.176, 7.948], [-1.26, 2.197, 7.962], [-6.282, 2.165, 7.963], [-2.541, -0.005, 7.962], [-3.788, 0.729, 8.455], [-5.033, -1.457, 8.452], [-1.262, 5.079, 8.456], [-5.03, 2.905, 8.456], [-2.53, -1.46, 8.457], [-2.525, 2.915, 8.455], [-1.263, 0.725, 8.519], [-1.263, 0.71, 10.89], [-5.382, 2.587, 11.661], [-2.612, -1.021, 11.669], [-2.086, 2.743, 11.672], [-3.704, 1.094, 12.416], [-1.63, 4.95, 12.425], [-4.748, -1.726, 12.426], [-1.261, 0.71, 13.29], [-3.782, 3.614, 13.708], [-1.436, 3.457, 14.296], [-3.561, -0.817, 14.299], [-5.093, 1.657, 14.292], [-1.05, -0.928, 15.13], [-2.793, 1.336, 15.125], [-4.993, -2.649, 15.131], [-3.785, 3.613, 16.058], [-5.042, -0.023, 16.284], [-2.698, -0.199, 17.014], [-6.064, 2.094, 17.018], [-1.332, 2.395, 17.018], [-3.622, 1.954, 17.827], [-4.046, -2.242, 17.831], [-2.43, 4.583, 17.829], [-5.045, -0.026, 18.74], [-1.268, 0.701, 18.908], [-5.221, 2.709, 19.733], [-2.291, 2.812, 19.735], [-2.588, -1.24, 19.737]]}, "structure_relaxed_in_r2scan": {"lattice_angstrom": [[-1.259, 6.541, 0.0], [-5.035, -4.361, 0.0], [-1.276, -3.644, 34.19]], "species": ["Rh", "Rh", "Rh", "Si", "Rh", "Si", "Si", "Si", "Rh", "Rh", "Rh", "N", "N", "N", "N", "N", "N", "N", "C", "C", "C", "C", "C", "C", "C", "C", "C", "C", "C", "C", "C", "C", "C", "C", "C", "C", "C", "C", "C", "C", "C", "C", "C", "C", "C", "C", "C", "C", "C", "C", "C", "C", "C", "C", "C", "C", "C", "C", "C", "C", "C", "C", "C", "C", "C", "C", "C", "C", "C", "C", "C", "C", "C", "C", "C", "C", "C", "C", "C", "C", "C", "C", "C", "C", "C", "C", "C", "C", "C", "C", "C", "C", "C", "C", "C", "C", "C", "C", "C", "C", "C", "C", "C", "C", "C", "C", "C", "C", "C", "C", "C", "C", "C", "C", "C", "C", "C", "C", "C", "C", "C", "C", "C", "C", "C", "C", "C", "C", "C", "C", "N", "N", "N", "N", "N", "N", "N", "Rh", "Si", "Si", "Si", "Rh", "Rh", "Rh", "Si", "Rh", "Si", "Si", "Si", "Rh", "Rh", "Rh", "Si", "Rh", "Si", "Si", "Si", "Rh", "Rh", "Rh", "Si", "Rh", "Si", "Si", "Si"], "cartesian_positions_angstrom": [[-4.036, -2.26, -13.581], [-3.56, 1.963, -13.581], [-2.414, 4.63, -13.579], [-5.033, -0.003, -12.718], [-1.261, 0.727, -12.442], [-2.252, 2.77, -11.627], [-5.292, 2.745, -11.633], [-2.534, -1.167, -11.629], [-4.768, -1.612, -10.998], [-1.544, 4.928, -10.992], [-3.763, 1.041, -11.013], [-1.274, 5.098, -8.505], [-5.022, -1.458, -8.511], [-3.767, 0.749, -8.511], [-2.508, 2.91, -8.436], [-1.253, 0.733, -8.444], [-5.039, 2.914, -8.444], [-2.524, -1.443, -8.438], [-1.265, 3.634, -7.969], [-3.763, -0.722, -7.969], [-5.032, 1.475, -7.975], [-2.496, 1.465, -7.954], [-1.278, -0.715, -7.95], [-5.029, -2.914, -7.954], [-3.775, 3.637, -7.947], [-1.263, 3.642, -6.421], [-2.526, 1.455, -6.418], [-3.79, -0.718, -6.426], [-5.045, 1.456, -6.425], [-3.786, 3.638, -6.409], [-1.265, -0.721, -6.411], [-5.044, -2.897, -6.418], [-3.781, 2.181, -5.91], [-2.529, 0.006, -5.912], [-5.043, 0.006, -5.916], [-3.786, -2.172, -5.91], [-1.267, 2.185, -5.909], [-2.526, 4.366, -5.908], [-1.265, 6.55, -5.911], [-3.77, 2.183, -4.369], [-3.774, -2.176, -4.369], [-5.029, 0.001, -4.373], [-2.514, 0.003, -4.37], [-2.51, 4.364, -4.368], [-1.255, 2.183, -4.366], [-6.284, 2.181, -4.37], [-5.032, -1.451, -3.852], [-1.25, 5.09, -3.853], [-3.773, 0.729, -3.853], [-5.028, 2.91, -3.854], [-1.25, 0.726, -3.856], [-2.511, 2.912, -3.854], [-2.513, -1.451, -3.855], [-5.036, -1.454, -2.313], [-1.259, 5.088, -2.313], [-3.777, 0.727, -2.313], [-5.036, 2.907, -2.313], [-1.259, 0.727, -2.313], [-2.518, 2.907, -2.313], [-2.518, -1.454, -2.313], [-3.777, -0.727, -1.799], [-5.036, 1.454, -1.799], [-2.518, 1.454, -1.799], [-3.777, 3.634, -1.799], [-5.036, -2.907, -1.799], [-1.259, 3.634, -1.799], [-1.259, -0.727, -1.799], [-3.777, -0.727, -0.257], [-5.036, 1.454, -0.257], [-2.518, 1.454, -0.257], [-3.777, 3.634, -0.257], [-5.036, -2.907, -0.257], [-1.259, 3.634, -0.257], [-1.259, -0.727, -0.257], [-2.518, 0.0, 0.257], [-3.777, 2.18, 0.257], [-1.259, 2.18, 0.257], [-2.518, 4.361, 0.257], [-3.777, -2.18, 0.257], [-5.036, 0.0, 0.257], [-1.259, 6.541, 0.257], [-2.518, 0.0, 1.799], [-3.777, 2.18, 1.799], [-1.259, 2.18, 1.799], [-2.518, 4.361, 1.799], [-3.777, -2.18, 1.799], [-5.036, 0.0, 1.799], [-1.259, 6.541, 1.799], [-1.259, 0.727, 2.313], [-2.518, 2.907, 2.313], [-5.036, -1.454, 2.313], [-1.259, 5.088, 2.313], [-2.518, -1.454, 2.313], [-3.777, 0.727, 2.313], [-5.036, 2.907, 2.313], [-1.262, 0.73, 3.849], [-2.521, 2.911, 3.854], [-5.035, -1.454, 3.854], [-1.264, 5.086, 3.854], [-2.525, -1.453, 3.855], [-3.781, 0.732, 3.853], [-5.037, 2.907, 3.855], [-5.039, -2.909, 4.365], [-3.779, -0.719, 4.366], [-1.259, 3.631, 4.364], [-2.519, 1.455, 4.362], [-5.042, 1.453, 4.363], [-3.779, 3.634, 4.365], [-1.263, -0.723, 4.363], [-3.789, -0.728, 5.907], [-5.049, -2.909, 5.907], [-5.046, 1.455, 5.904], [-2.526, 1.45, 5.906], [-3.789, 3.634, 5.902], [-1.273, 3.635, 5.905], [-1.272, -0.725, 5.907], [-5.048, -0.0, 6.415], [-3.789, -2.183, 6.415], [-2.532, 4.362, 6.415], [-5.05, -4.36, 6.423], [-3.784, 2.181, 6.414], [-1.269, 2.177, 6.425], [-2.526, -0.0, 6.427], [-5.046, -0.001, 7.959], [-3.788, -2.182, 7.958], [-2.519, 4.355, 7.959], [-3.779, 2.172, 7.96], [-1.263, 2.186, 7.972], [-6.287, 2.176, 7.969], [-2.539, -0.015, 7.973], [-3.783, 0.712, 8.456], [-5.05, -1.452, 8.452], [-1.261, 5.095, 8.453], [-5.036, 2.9, 8.449], [-2.528, -1.462, 8.447], [-2.516, 2.904, 8.451], [-1.268, 0.719, 8.499], [-1.257, 0.713, 11.043], [-5.357, 2.583, 11.794], [-2.632, -1.033, 11.799], [-2.104, 2.761, 11.808], [-3.658, 1.081, 12.54], [-1.64, 4.989, 12.555], [-4.782, -1.768, 12.57], [-1.259, 0.703, 13.409], [-3.79, 3.618, 13.807], [-1.418, 3.459, 14.381], [-3.57, -0.792, 14.396], [-5.106, 1.636, 14.373], [-1.086, -0.944, 15.252], [-2.779, 1.375, 15.234], [-4.965, -2.678, 15.234], [-3.79, 3.612, 16.148], [-5.046, -0.026, 16.366], [-2.696, -0.202, 17.096], [-6.059, 2.091, 17.094], [-1.327, 2.389, 17.101], [-3.629, 1.936, 17.931], [-4.048, -2.237, 17.934], [-2.424, 4.564, 17.936], [-5.041, -0.015, 18.826], [-1.258, 0.7, 19.032], [-5.218, 2.712, 19.81], [-2.285, 2.815, 19.8], [-2.577, -1.237, 19.808]]}}, {"contact_face": "(111)", "contact_strains_percent": [0.6, 0.6], "area_angstrom2": 38.4, "formula": "C112N14Rh20Si19", "electron_barrier_eV": 0.71, "hole_barrier_eV": 4.59, "interface_energy_J_per_m2": 4.66, "rough_electron_barriers_at_the_semiconductors_upper_and_lower_faces_from_the_field_in_its_middle_eV": [0.95, 0.46], "k_mesh": [6, 6, 1], "largest_force_eV_per_angstrom": 0.321, "relaxation_settled": true, "thickest_mixed_layer_angstrom": 0.0, "contact_atoms": 39, "contact_atoms_over_3.6_angstrom_from_the_semiconductors": 35, "structure_from_the_learned_potential": {"lattice_angstrom": [[-1.259, 6.541, 0.0], [-5.035, -4.361, 0.0], [0.004, -2.957, 34.027]], "species": ["Rh", "Rh", "Rh", "Si", "Rh", "Si", "Si", "Si", "Rh", "Rh", "Rh", "N", "N", "N", "N", "N", "N", "N", "C", "C", "C", "C", "C", "C", "C", "C", "C", "C", "C", "C", "C", "C", "C", "C", "C", "C", "C", "C", "C", "C", "C", "C", "C", "C", "C", "C", "C", "C", "C", "C", "C", "C", "C", "C", "C", "C", "C", "C", "C", "C", "C", "C", "C", "C", "C", "C", "C", "C", "C", "C", "C", "C", "C", "C", "C", "C", "C", "C", "C", "C", "C", "C", "C", "C", "C", "C", "C", "C", "C", "C", "C", "C", "C", "C", "C", "C", "C", "C", "C", "C", "C", "C", "C", "C", "C", "C", "C", "C", "C", "C", "C", "C", "C", "C", "C", "C", "C", "C", "C", "C", "C", "C", "C", "C", "C", "C", "C", "C", "C", "C", "N", "N", "N", "N", "N", "N", "N", "Rh", "Si", "Si", "Si", "Rh", "Rh", "Rh", "Si", "Rh", "Si", "Si", "Si", "Rh", "Rh", "Rh", "Si", "Rh", "Si", "Si", "Si", "Rh", "Rh", "Rh", "Si", "Rh", "Si", "Si", "Si"], "cartesian_positions_angstrom": [[-3.883, -0.997, -13.526], [-2.717, 1.686, -13.527], [-0.975, -0.664, -13.526], [-1.263, 3.641, -12.631], [-5.038, 2.918, -12.367], [-2.519, -1.737, -11.573], [-4.037, 0.88, -11.57], [-1.009, 0.88, -11.57], [-2.51, 2.581, -10.92], [-4.752, -1.27, -10.92], [-1.558, 5.252, -10.92], [-5.026, -1.438, -8.492], [-2.512, 2.906, -8.49], [-1.264, 5.102, -8.483], [-5.032, 2.911, -8.44], [-3.768, 0.736, -8.424], [-2.521, -1.441, -8.43], [-1.261, 0.728, -8.429], [-1.256, 3.644, -7.976], [-5.031, -2.913, -7.947], [-5.022, 1.471, -7.942], [-3.788, 3.646, -7.948], [-2.513, 1.453, -7.933], [-3.766, -0.711, -7.934], [-1.271, -0.715, -7.93], [-1.259, 3.635, -6.43], [-5.048, 1.46, -6.412], [-5.041, -2.896, -6.413], [-3.769, 3.633, -6.417], [-2.524, 1.465, -6.41], [-1.254, -0.73, -6.403], [-3.785, -0.722, -6.41], [-2.518, 0.005, -5.899], [-2.515, 4.356, -5.909], [-3.785, 2.186, -5.902], [-5.041, 0.007, -5.909], [-1.264, 6.547, -5.9], [-3.777, -2.176, -5.904], [-1.264, 2.188, -5.906], [-2.523, 0.001, -4.352], [-2.524, 4.363, -4.367], [-3.782, 2.18, -4.361], [-5.04, -4.358, -4.361], [-3.773, -2.177, -4.362], [-5.042, 0.006, -4.365], [-1.257, 2.185, -4.368], [-5.035, -1.448, -3.862], [-1.265, 5.088, -3.851], [-3.786, 0.731, -3.849], [-5.039, 2.913, -3.852], [-1.26, 0.735, -3.85], [-2.517, 2.906, -3.852], [-2.521, -1.454, -3.845], [-5.036, -1.454, -2.313], [-1.259, 5.088, -2.313], [-3.777, 0.727, -2.313], [-5.036, 2.907, -2.313], [-1.259, 0.727, -2.313], [-2.518, 2.907, -2.313], [-2.518, -1.454, -2.313], [-3.777, -0.727, -1.799], [-5.036, 1.454, -1.799], [-2.518, 1.454, -1.799], [-3.777, 3.634, -1.799], [-5.036, -2.907, -1.799], [-1.259, 3.634, -1.799], [-1.259, -0.727, -1.799], [-3.777, -0.727, -0.257], [-5.036, 1.454, -0.257], [-2.518, 1.454, -0.257], [-3.777, 3.634, -0.257], [-5.036, -2.907, -0.257], [-1.259, 3.634, -0.257], [-1.259, -0.727, -0.257], [-2.518, 0.0, 0.257], [-3.777, 2.18, 0.257], [-1.259, 2.18, 0.257], [-2.518, 4.361, 0.257], [-3.777, -2.18, 0.257], [-5.036, 0.0, 0.257], [-1.259, 6.541, 0.257], [-2.518, 0.0, 1.799], [-3.777, 2.18, 1.799], [-1.259, 2.18, 1.799], [-2.518, 4.361, 1.799], [-3.777, -2.18, 1.799], [-5.036, 0.0, 1.799], [-1.259, 6.541, 1.799], [-1.259, 0.727, 2.313], [-2.518, 2.907, 2.313], [-5.036, -1.454, 2.313], [-1.259, 5.088, 2.313], [-2.518, -1.454, 2.313], [-3.777, 0.727, 2.313], [-5.036, 2.907, 2.313], [-1.261, 0.725, 3.852], [-2.517, 2.904, 3.854], [-5.035, -1.453, 3.851], [-1.256, 5.086, 3.848], [-2.516, -1.458, 3.854], [-3.773, 0.723, 3.852], [-5.036, 2.906, 3.85], [-2.52, 1.453, 4.369], [-5.034, -2.908, 4.367], [-3.771, -0.728, 4.361], [-3.779, 3.63, 4.358], [-1.259, 3.632, 4.362], [-5.033, 1.453, 4.362], [-1.257, -0.733, 4.369], [-3.772, 3.634, 5.901], [-1.255, 3.634, 5.901], [-3.776, -0.731, 5.905], [-5.036, 1.456, 5.908], [-2.519, 1.446, 5.906], [-5.037, -2.91, 5.904], [-1.257, -0.726, 5.909], [-5.034, -0.0, 6.417], [-2.509, 4.36, 6.417], [-3.773, 2.178, 6.416], [-0.004, 0.004, 6.42], [-3.777, -2.185, 6.415], [-2.511, -0.002, 6.42], [-1.258, 2.176, 6.419], [-5.03, 0.006, 7.953], [-3.772, -2.177, 7.951], [-2.514, 4.363, 7.952], [-3.768, 2.185, 7.952], [-2.523, -0.007, 7.958], [-6.272, 2.175, 7.958], [-1.254, 2.198, 7.96], [-2.515, -1.454, 8.454], [-5.028, 2.909, 8.45], [-2.512, 2.913, 8.45], [-3.776, 0.727, 8.462], [-5.032, -1.443, 8.46], [-1.254, 5.088, 8.459], [-1.251, 0.728, 8.512], [-1.261, 0.7, 10.888], [-4.948, -1.928, 11.659], [-3.437, 1.002, 11.662], [-1.694, 5.207, 11.666], [-2.811, -1.224, 12.414], [-2.153, 3.004, 12.416], [-5.115, 2.504, 12.42], [-1.261, 0.7, 13.286], [-5.038, -0.028, 13.703], [-3.729, 1.924, 14.292], [-4.001, -2.138, 14.289], [-2.35, 4.486, 14.292], [-6.03, 2.252, 15.125], [-2.567, -0.314, 15.123], [-1.483, 2.333, 15.123], [-5.039, -0.033, 16.054], [-3.777, 3.602, 16.288], [-1.196, -0.999, 17.014], [-2.759, 1.484, 17.014], [-4.861, -2.767, 17.018], [-3.518, -0.715, 17.824], [-1.354, 3.35, 17.826], [-5.208, 1.623, 17.826], [-3.779, 3.595, 18.739], [-1.259, 0.69, 18.911], [-4.978, -1.731, 19.734], [-1.499, 5.118, 19.736], [-3.599, 0.858, 19.737]]}, "structure_relaxed_in_r2scan": {"lattice_angstrom": [[-1.259, 6.541, 0.0], [-5.035, -4.361, 0.0], [0.025, -2.938, 34.241]], "species": ["Rh", "Rh", "Rh", "Si", "Rh", "Si", "Si", "Si", "Rh", "Rh", "Rh", "N", "N", "N", "N", "N", "N", "N", "C", "C", "C", "C", "C", "C", "C", "C", "C", "C", "C", "C", "C", "C", "C", "C", "C", "C", "C", "C", "C", "C", "C", "C", "C", "C", "C", "C", "C", "C", "C", "C", "C", "C", "C", "C", "C", "C", "C", "C", "C", "C", "C", "C", "C", "C", "C", "C", "C", "C", "C", "C", "C", "C", "C", "C", "C", "C", "C", "C", "C", "C", "C", "C", "C", "C", "C", "C", "C", "C", "C", "C", "C", "C", "C", "C", "C", "C", "C", "C", "C", "C", "C", "C", "C", "C", "C", "C", "C", "C", "C", "C", "C", "C", "C", "C", "C", "C", "C", "C", "C", "C", "C", "C", "C", "C", "C", "C", "C", "C", "C", "C", "N", "N", "N", "N", "N", "N", "N", "Rh", "Si", "Si", "Si", "Rh", "Rh", "Rh", "Si", "Rh", "Si", "Si", "Si", "Rh", "Rh", "Rh", "Si", "Rh", "Si", "Si", "Si", "Rh", "Rh", "Rh", "Si", "Rh", "Si", "Si", "Si"], "cartesian_positions_angstrom": [[-3.94, -0.954, -13.606], [-2.694, 1.682, -13.595], [-1.032, -0.693, -13.599], [-1.274, 3.64, -12.76], [-5.046, 2.911, -12.535], [-2.51, -1.734, -11.672], [-4.049, 0.866, -11.656], [-1.014, 0.888, -11.665], [-2.546, 2.601, -11.04], [-4.76, -1.3, -11.021], [-1.519, 5.249, -11.027], [-5.034, -1.444, -8.516], [-2.53, 2.907, -8.512], [-1.272, 5.103, -8.503], [-5.045, 2.918, -8.452], [-3.778, 0.737, -8.441], [-2.53, -1.437, -8.443], [-1.274, 0.728, -8.442], [-1.268, 3.639, -7.99], [-5.045, -2.913, -7.964], [-5.032, 1.47, -7.957], [-3.793, 3.648, -7.965], [-2.526, 1.453, -7.959], [-3.778, -0.713, -7.961], [-1.276, -0.714, -7.957], [-1.269, 3.643, -6.437], [-5.048, 1.462, -6.416], [-5.045, -2.894, -6.423], [-3.783, 3.642, -6.423], [-2.523, 1.471, -6.419], [-1.264, -0.719, -6.416], [-3.795, -0.717, -6.422], [-2.529, 0.01, -5.912], [-2.525, 4.368, -5.916], [-3.784, 2.19, -5.909], [-5.05, 0.008, -5.912], [-1.267, 6.553, -5.909], [-3.785, -2.169, -5.911], [-1.265, 2.194, -5.913], [-2.523, 0.007, -4.369], [-2.519, 4.367, -4.374], [-3.785, 2.187, -4.369], [-5.039, -4.353, -4.37], [-3.781, -2.174, -4.37], [-5.042, 0.006, -4.372], [-1.261, 2.186, -4.373], [-5.04, -1.447, -3.853], [-1.261, 5.095, -3.853], [-3.784, 0.733, -3.853], [-5.041, 2.915, -3.852], [-1.262, 0.733, -3.852], [-2.52, 2.912, -3.855], [-2.52, -1.45, -3.854], [-5.036, -1.454, -2.313], [-1.259, 5.088, -2.313], [-3.777, 0.727, -2.313], [-5.036, 2.907, -2.313], [-1.259, 0.727, -2.313], [-2.518, 2.907, -2.313], [-2.518, -1.454, -2.313], [-3.777, -0.727, -1.799], [-5.036, 1.454, -1.799], [-2.518, 1.454, -1.799], [-3.777, 3.634, -1.799], [-5.036, -2.907, -1.799], [-1.259, 3.634, -1.799], [-1.259, -0.727, -1.799], [-3.777, -0.727, -0.257], [-5.036, 1.454, -0.257], [-2.518, 1.454, -0.257], [-3.777, 3.634, -0.257], [-5.036, -2.907, -0.257], [-1.259, 3.634, -0.257], [-1.259, -0.727, -0.257], [-2.518, 0.0, 0.257], [-3.777, 2.18, 0.257], [-1.259, 2.18, 0.257], [-2.518, 4.361, 0.257], [-3.777, -2.18, 0.257], [-5.036, 0.0, 0.257], [-1.259, 6.541, 0.257], [-2.518, 0.0, 1.799], [-3.777, 2.18, 1.799], [-1.259, 2.18, 1.799], [-2.518, 4.361, 1.799], [-3.777, -2.18, 1.799], [-5.036, 0.0, 1.799], [-1.259, 6.541, 1.799], [-1.259, 0.727, 2.313], [-2.518, 2.907, 2.313], [-5.036, -1.454, 2.313], [-1.259, 5.088, 2.313], [-2.518, -1.454, 2.313], [-3.777, 0.727, 2.313], [-5.036, 2.907, 2.313], [-1.254, 0.725, 3.854], [-2.514, 2.908, 3.854], [-5.03, -1.454, 3.852], [-1.259, 5.085, 3.851], [-2.516, -1.453, 3.853], [-3.774, 0.73, 3.854], [-5.031, 2.907, 3.853], [-2.513, 1.454, 4.37], [-5.029, -2.907, 4.371], [-3.772, -0.725, 4.365], [-3.772, 3.635, 4.365], [-1.253, 3.632, 4.365], [-5.037, 1.453, 4.365], [-1.255, -0.73, 4.368], [-3.772, 3.631, 5.904], [-1.255, 3.629, 5.905], [-3.77, -0.73, 5.908], [-5.036, 1.45, 5.908], [-2.515, 1.448, 5.908], [-5.034, -2.912, 5.91], [-1.255, -0.731, 5.906], [-5.031, -0.006, 6.415], [-2.513, 4.358, 6.416], [-3.772, 2.177, 6.416], [-0.004, -0.002, 6.422], [-3.773, -2.188, 6.415], [-2.507, -0.002, 6.42], [-1.256, 2.172, 6.422], [-5.037, -0.013, 7.954], [-3.78, -2.199, 7.958], [-2.526, 4.35, 7.959], [-3.776, 2.173, 7.959], [-2.533, -0.018, 7.965], [-6.29, 2.159, 7.967], [-1.261, 2.18, 7.969], [-2.528, -1.47, 8.451], [-5.034, 2.89, 8.452], [-2.52, 2.902, 8.455], [-3.787, 0.718, 8.448], [-5.031, -1.461, 8.45], [-1.26, 5.065, 8.448], [-1.264, 0.712, 8.521], [-1.27, 0.712, 11.077], [-4.922, -1.908, 11.831], [-3.466, 1.027, 11.827], [-1.689, 5.199, 11.835], [-2.765, -1.169, 12.615], [-2.15, 2.965, 12.595], [-5.174, 2.53, 12.584], [-1.27, 0.717, 13.438], [-5.028, -0.018, 13.784], [-3.699, 1.961, 14.394], [-4.002, -2.167, 14.414], [-2.374, 4.515, 14.403], [-6.071, 2.157, 15.273], [-2.645, -0.211, 15.272], [-1.372, 2.371, 15.29], [-5.034, -0.016, 16.159], [-3.775, 3.619, 16.299], [-1.201, -0.975, 17.12], [-2.764, 1.502, 17.111], [-4.867, -2.743, 17.115], [-3.536, -0.776, 17.972], [-1.407, 3.44, 17.968], [-5.132, 1.672, 17.965], [-3.779, 3.609, 18.827], [-1.275, 0.718, 18.992], [-4.982, -1.712, 19.823], [-1.508, 5.138, 19.818], [-3.604, 0.887, 19.825]]}}], "notes_on_the_results": {"notes": ["the search could add or remove atoms at the chemical potentials given, as if from a reservoir, and the interface energy includes what that gained; had the two crystals been their only source, with pure elements left over, the same cells would give 4.82 J/m², or less if those elements reacted in turn"]}, "run_times": ["structure search with the learned potential PET-MAD, 3 runs (165 atoms): 1,219 to 1,590 s each on 16 vCPUs (AMD EPYC).", "r²SCAN relaxation in our DFT code, 3 runs (165 atoms): 139 to 251 s each on 16 vCPUs (Intel Xeon).", "r²SCAN single point in our DFT code, 3 runs (165 atoms): 824 to 896 s each on 16 vCPUs (Intel Xeon)."]}